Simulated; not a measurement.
{"molecule": "Rh(acac)(cod)", "what": "The cross section and rate for the ionisation of (acetylacetonato)(1,5-cyclooctadiene)rhodium by electrons, with its polarisability, in the gas", "formula": "C13H19O2Rh", "ligands": {"acac": "acetylacetonato", "cod": "1,5-cyclooctadiene"}, "about": "Each species is calculated as one molecule in vacuum, in its lowest form found. Molecules are chosen to fill series, and some have never been made.", "series": ["The ions of M(acac)(cod), in the gas", "The ions of Rh(cod)X, in the gas", "The ions of Rh(acac)L (L neutral), in the gas"], "method": {"structure": "The lowest form found of the neutral, a singlet, from starts that the learned potential OrbMol-v2 proposed. It was relaxed in ωB97X-D3(BJ), in PySCF.", "cross_section": "The binary-encounter-Bethe (BEB) model of Kim and Rudd (Phys. Rev. A 50, 3954), a formula with no fitted constant, on the binding and kinetic energies of Hartree–Fock orbitals from PySCF 2.15.1. Those are in def2-TZVP. The level with the largest share (98%) of the orbital that ωB97X-D3(BJ)'s ion lacks is moved to ωB97M-V's vertical ionisation energy, as is any that lies above that, and the others keep Hartree–Fock's energies, which are often too deep. The rates depend strongly on those levels, so they're rougher than the peak. It's the total over all the ions that a collision gives, but leaves out excitation followed by autoionisation. Orbitals of like energies are listed together. Atoms beyond Ne have that basis uncontracted, and SBKJC core potentials, after Huo and Kim (Chem. Phys. Lett. 319, 576). Ionisation from those cores is left out.", "on_G₀W₀'s_levels": "The same sum, on ωB97X-D3(BJ)'s orbitals in that basis, with their binding energies from PySCF's G₀W₀ (density-fitted, by analytic continuation), and with no level moved. Each estimates a band of the photoelectron spectrum, without spin–orbit coupling, though beyond about 20 eV a real band often breaks up into satellites. Levels that DFT puts deeper than 40 eV only keep DFT's energies, and are marked so. A level's make-up is Löwdin's, in the free atoms' orbitals.", "dipole_and_polarisability": "ωB97M-V without its VV10 term, in PySCF, with all electrons in x2c-TZVPPall and diffuse functions. The polarisability is the electronic part alone, from the dipole in small static fields."}, "checks_against_measurements": ["On 1 measured peak cross section of a transition metal's compound, BEB on Hartree–Fock's levels is off by 0.30 Å² (2.0%), but that is too few to judge. BEB on G₀W₀'s levels is off by 9.7%.", "The rates, and the cross sections away from the peak, aren't checked.", "On 23 measured first photoelectron bands of transition metals' compounds (mostly closed shells), G₀W₀ is off by a mean of 0.25 eV (2.6%) and at most 0.7 eV, which passes the limit of 5% that was set beforehand. Their deeper levels aren't checked.", "On 16 measured polarisabilities (of hydrides, halides, three metallocenes and OsO4), ωB97M-V is off by a mean of 0.31 Å³ (3.6%), which passes the limit of 6% that was set beforehand, as do its trends. It had no case like this one, so this counts as unchecked."], "vertical_ionisation_energy_eV": {"ωB97M-V": 7.08, "PBE0-D3(BJ)": 6.95, "r²SCAN-D4": 6.93, "B2GP-PLYP-D3(BJ)": 7.33}, "Hartree–Fock_orbitals_[binding_eV,kinetic_eV,electrons]": [[8.6, 43.3, 2], [9.3, 70.0, 2, "moved to the ionisation energy"], [9.7, 65.1, 2], [10.0, 50.0, 4], [10.1, 38.5, 2], [10.7, 76.3, 2], [11.6, 53.2, 2], [12.4, 35.6, 4], [12.8, 54.6, 2], [13.2, 35.3, 2], [13.4, 30.6, 2], [13.6, 47.4, 2], [14.0, 34.9, 4], [14.0, 39.3, 2], [14.6, 33.2, 2], [14.9, 40.4, 2], [15.1, 29.7, 2], [15.5, 36.5, 2], [15.8, 29.3, 4], [15.9, 32.4, 2], [16.0, 41.9, 2], [16.4, 31.2, 2], [16.9, 28.6, 4], [17.7, 35.4, 2], [18.3, 30.5, 2], [18.3, 48.0, 2], [19.0, 30.2, 2], [19.7, 51.7, 2], [20.4, 35.4, 2], [21.6, 46.8, 2], [22.1, 36.6, 2], [24.5, 37.2, 2], [25.6, 38.0, 4], [27.3, 39.9, 2], [28.4, 38.2, 4], [28.6, 44.4, 2], [30.4, 35.5, 2], [37.0, 70.2, 4], [63.3, 64.8, 6], [100.8, 43.2, 2], [305.8, 435.9, 26], [558.7, 794.4, 4]], "BEB_cross_section_Å²": {"8 eV": 0.153, "10 eV": 0.743, "12 eV": 2.26, "15 eV": 5.59, "20 eV": 13.3, "30 eV": 25.4, "50 eV": 36.1, "70 eV": 38.8, "100 eV": 38.2, "200 eV": 31.0, "500 eV": 18.5, "1000 eV": 11.3}, "its_peak": {"eV": 78, "Å²": 38.9}, "BEB_rate_coefficient_for_Maxwellian_electrons_m³_per_s": {"kT = 2 eV": {"value": 1.3e-15, "with_the_methods'_highest_and_lowest_ionisation_energies": [1.2e-15, 1.4e-15]}, "kT = 3 eV": {"value": 8.7e-15, "with_the_methods'_highest_and_lowest_ionisation_energies": [8.4e-15, 8.9e-15]}, "kT = 5 eV": {"value": 5.1e-14, "with_the_methods'_highest_and_lowest_ionisation_energies": [5.1e-14, 5.2e-14]}, "kT = 10 eV": {"value": 2.6e-13, "with_the_methods'_highest_and_lowest_ionisation_energies": [2.6e-13, 2.6e-13]}}, "on_G₀W₀'s_levels": {"G₀W₀_levels_[binding_eV,kinetic_eV,electrons,make-up]": [[7.2, 69.9, 2, "81% Rh 4d"], [7.9, 74.2, 2, "81% Rh 4d"], [8.0, 50.8, 2, "48% C 2p, 30% O 2p"], [8.2, 66.3, 2, "71% Rh 4d"], [8.9, 52.4, 4, "45% C 2p, 29% Rh 4d"], [9.5, 38.6, 2, "77% C 2p"], [10.4, 48.4, 2, "48% C 2p, 23% O 2p"], [11.0, 50.9, 2, "39% O 2p, 36% C 2p"], [11.1, 42.3, 2, "56% C 2p, 23% H 1s"], [11.4, 36.4, 2, "73% C 2p, 23% H 1s"], [12.1, 38.1, 2, "66% C 2p"], [12.2, 48.1, 2, "51% O 2p, 29% C 2p"], [12.4, 31.3, 2, "57% C 2p, 40% H 1s"], [12.7, 35.2, 4, "70% C 2p, 21% H 1s"], [12.8, 39.2, 2, "43% C 2p, 32% O 2p"], [13.5, 35.4, 2, "54% C 2p, 30% H 1s"], [13.5, 42.6, 2, "56% C 2p"], [14.1, 30.4, 2, "56% C 2p, 35% H 1s"], [14.1, 37.1, 4, "68% C 2p"], [14.3, 37.6, 2, "61% C 2p"], [14.7, 29.5, 4, "62% C 2p, 25% H 1s"], [15.0, 30.8, 4, "66% C 2p"], [15.4, 28.1, 2, "65% C 2p, 24% H 1s"], [15.8, 35.1, 2, "57% C 2p"], [16.2, 48.2, 2, "40% C 2p, 38% O 2p"], [16.4, 31.3, 2, "51% C 2p, 27% H 1s"], [17.0, 30.5, 2, "50% C 2p, 27% H 1s"], [17.3, 49.9, 2, "37% O 2p, 25% C 2p"], [17.9, 36.1, 2, "46% C 2p, 28% C 2s"], [19.0, 47.3, 2, "39% C 2p, 27% C 2s"], [19.4, 37.5, 2, "41% C 2p, 31% C 2s"], [21.3, 38.2, 2, "45% C 2s, 32% C 2p"], [22.2, 38.9, 4, "44% C 2s, 32% C 2p"], [23.9, 40.3, 4, "56% C 2s, 20% C 2p"], [24.3, 38.6, 2, "62% C 2s"], [24.3, 45.3, 2, "54% C 2s, 22% C 2p"], [25.8, 36.0, 2, "68% C 2s"], [31.0, 70.8, 4, "57% O 2s"], [55.8, 65.2, 6, "98% Rh 4p", "DFT's"], [89.2, 43.9, 2, "96% Rh 4s", "DFT's"], [279.8, 435.5, 26, "99% C 1s", "DFT's"], [522.7, 793.8, 4, "100% O 1s", "DFT's"]], "BEB_cross_section_Å²": {"8 eV": 0.138, "10 eV": 1.62, "12 eV": 3.88, "15 eV": 8.82, "20 eV": 18.6, "30 eV": 32.6, "50 eV": 43.9, "70 eV": 46.2, "100 eV": 45.0, "200 eV": 35.9, "500 eV": 21.2, "1000 eV": 12.9}, "its_peak": {"eV": 74, "Å²": 46.3}, "BEB_rate_coefficient_for_Maxwellian_electrons_m³_per_s": {"kT = 2 eV": 2.2e-15, "kT = 3 eV": 1.3e-14, "kT = 5 eV": 7.3e-14, "kT = 10 eV": 3.4e-13}, "agreement": "Its first level, at 7.20 eV, is 1% above ωB97M-V's vertical ionisation energy without its spin–orbit shift. Its peak is 19% above that on Hartree–Fock's levels, and its rate at kT = 3 eV is 55% above theirs."}, "in_ωB97M-V": {"dipole_moment_D": 0.51, "mean_polarisability_Å³": 28.9}, "atoms_in_ωB97X-D3(BJ)_Å": "Rh 0.000 0.000 0.000; C 3.230 -1.693 -2.346; C 2.490 -1.137 -1.151; O 1.289 -0.792 -1.384; C 3.160 -1.044 0.083; C 2.619 -0.550 1.285; C 3.488 -0.523 2.523; O 1.440 -0.107 1.455; H 2.685 -2.572 -2.726; H 4.263 -1.978 -2.111; H 3.231 -0.939 -3.148; H 4.195 -1.386 0.111; H 4.497 -0.916 2.342; H 3.000 -1.113 3.314; H 3.558 0.514 2.886; C -2.034 2.235 0.305; C -1.663 2.161 -1.186; C -1.105 0.807 -1.580; C -1.655 -0.436 -1.227; C -2.947 -0.596 -0.433; C -2.674 -0.733 1.075; C -1.440 0.031 1.514; C -1.128 1.352 1.156; H -1.954 3.277 0.652; H -3.084 1.947 0.463; H -0.884 2.909 -1.400; H -2.529 2.425 -1.822; H -0.428 0.818 -2.443; H -1.357 -1.296 -1.838; H -3.612 0.257 -0.635; H -3.485 -1.487 -0.792; H -2.502 -1.795 1.313; H -3.556 -0.423 1.666; H -0.944 -0.366 2.408; H -0.404 1.876 1.791", "run_times": ["ωB97X-D3(BJ) relaxations of a neutral species, with its vibrations, and its single points in four functionals and with spin–orbit coupling, and its ions at that structure, its Hartree–Fock orbitals and its dipole in small fields, in PySCF (35 atoms): 2,325 s on 32 vCPUs (Intel Xeon).", "ωB97X-D3(BJ) single points of a neutral and its cation, with the neutral's Hartree–Fock orbitals and G0W0 levels, in PySCF (35 atoms): 702 s on 32 vCPUs (AMD EPYC)."]}